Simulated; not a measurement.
{"material": "amorphous Ge₂₇Se₄₅Te₂₈", "nominal_atomic_percent": {"Ge": 27.0, "Se": 45.0, "Te": 28.0}, "how_its_cells_were_made": "A learned potential (a NEP) cooled 6 melts of about 100 atoms (starting temperature 1200 K) at 0.7 K/ps, under 0.3 GPa, and another, PET-MAD, annealed them. VASP, in r²SCAN+rVV10 without spin, then relaxed each glass's atoms and volume at 0 K. The melts were cooled under a load, which was chosen to bring six trial glasses near their measured densities. So fast a quench leaves more disorder than a real glass has, and the composition may really crystallise or unmix.", "cell": "Number 3 of 6. One cell's values scatter about the glass's.", "atoms_in_the_cell": {"Ge": 27, "Se": 45, "Te": 28}, "structure": {"method": "A learned potential's quench, last relaxed in r²SCAN+rVV10 by our DFT code.", "cubic_cell_side_angstrom": 14.728, "positions_angstrom": {"Ge": [[11.42, 8.7, 14.14], [6.1, 9.38, 0.26], [13.59, 11.46, 13.95], [12.48, 8.14, 3.15], [0.74, 13.79, 0.95], [3.75, 0.97, 7.9], [4.06, 9.91, 1.69], [11.76, 5.32, 13.03], [8.3, 12.72, 1.55], [5.34, 5.15, 3.34], [14.42, 2.25, 1.67], [4.71, 13.6, 1.04], [14.16, 5.27, 1.12], [10.01, 13.7, 4.47], [12.05, 13.06, 10.69], [9.94, 7.9, 10.67], [5.06, 3.31, 6.38], [7.14, 5.56, 0.4], [2.55, 11.27, 13.46], [2.0, 5.43, 10.29], [10.49, 1.6, 6.59], [14.29, 4.91, 7.3], [8.8, 3.23, 14.01], [3.82, 8.41, 11.54], [6.7, 8.88, 9.31], [10.14, 0.9, 10.14], [12.03, 4.95, 5.2]], "Se": [[6.82, 14.58, 1.63], [12.04, 5.7, 7.43], [7.66, 5.0, 12.89], [2.88, 10.56, 11.24], [1.97, 7.01, 12.11], [7.08, 9.19, 6.97], [9.62, 9.2, 12.61], [7.7, 7.79, 1.13], [8.08, 1.75, 10.96], [3.95, 13.81, 6.43], [10.41, 13.48, 0.78], [14.13, 0.89, 14.54], [5.78, 2.92, 4.12], [11.59, 6.17, 10.8], [2.75, 2.82, 6.7], [13.66, 12.0, 9.29], [8.55, 4.0, 1.53], [14.11, 5.4, 13.44], [5.58, 5.48, 7.19], [7.84, 11.09, 14.62], [1.39, 3.98, 1.55], [11.58, 12.13, 12.83], [4.9, 5.13, 1.0], [6.95, 10.85, 10.59], [6.02, 1.7, 7.87], [12.57, 3.75, 1.98], [8.66, 0.23, 5.98], [11.06, 3.07, 13.24], [13.71, 12.06, 1.47], [4.7, 12.27, 13.75], [10.93, 6.42, 3.68], [5.74, 8.13, 12.96], [10.07, 2.74, 8.57], [10.45, 3.18, 4.78], [9.94, 13.32, 9.59], [2.13, 9.53, 0.3], [0.7, 12.72, 12.99], [7.84, 6.94, 10.05], [10.92, 6.51, 0.11], [11.81, 12.72, 5.66], [4.42, 8.15, 9.24], [8.71, 11.85, 3.75], [14.52, 7.38, 2.16], [13.7, 9.1, 13.48], [14.33, 4.45, 4.95]], "Te": [[2.44, 0.13, 10.0], [3.45, 1.13, 0.77], [14.59, 2.6, 8.41], [4.4, 0.75, 11.82], [10.58, 0.61, 2.51], [4.44, 4.51, 10.3], [13.02, 9.16, 5.45], [1.47, 13.22, 6.57], [12.66, 0.17, 6.75], [0.12, 3.67, 10.93], [1.03, 9.4, 4.84], [3.88, 12.15, 3.0], [0.29, 0.49, 3.53], [7.51, 6.48, 4.01], [13.15, 9.53, 9.55], [1.37, 6.61, 8.04], [1.75, 10.57, 7.18], [10.95, 9.76, 1.73], [5.48, 12.21, 8.96], [4.3, 8.71, 4.04], [7.8, 0.91, 13.34], [7.98, 5.09, 6.37], [12.47, 0.82, 11.27], [2.96, 1.38, 3.46], [7.17, 11.77, 6.89], [3.87, 3.3, 12.67], [10.61, 9.29, 8.56], [3.09, 6.27, 4.1]]}}, "density": {"method": "The volume that VASP's r²SCAN+rVV10 gave after the learned potential's quench.", "known_error": "It was about 4% under the measured density in 32 chalcogenide glasses and films.", "g_per_cm3": 4.72}, "thermal_conductivity": {"method": "Calculated by the harmonic theory of Allen and Feldman, in r²SCAN+rVV10 without spin, by our plane-wave PAW DFT code. That relaxed the cell's atoms again at its volume, to 0.003 eV/Å, and found its force constants by perturbation theory, at 300 eV and Γ. They were interpolated to 4×4×4 wavevectors, with the long-ranged forces of the Born charges. A mode's diffusivity sums its couplings to the others by the heat flux, and we gave that sum's delta function a Gaussian's standard deviation of 0.35 meV, which is four spacings of the lower half of the modes. The modes have Bose–Einstein statistics, and the structure is frozen at every temperature. Anharmonicity, the long free paths of sound waves, any electrons' heat and a film's interfaces are left out.", "known_error": "It usually reads low, and it failed its check on changes. For about 35 chalcogenide glasses and films at room temperature, it gave a median of about 0.75 of the measured value, and 0.6 to 1.15 for eight in ten. Most bulk selenides read about 0.7, as did Ge₂Sb₂Te₅, the best-measured film, while one laboratory's films and two Te-rich glasses mostly read high. It followed the changes among bulk Ge–Ga–Se glasses, but among like tellurides it did worse than assuming none. Other temperatures are unchecked, and many such glasses soften or crystallise below 600 K.", "at_300_k_w_per_m_k": 0.124, "along_x_y_and_z_at_300_k_w_per_m_k": [0.114, 0.131, 0.128], "by_temperature_w_per_m_k": {"100 K": 0.113, "150 K": 0.119, "200 K": 0.122, "250 K": 0.123, "300 K": 0.124, "400 K": 0.125, "500 K": 0.126, "600 K": 0.126}}, "dielectric_response": {"method": "Perturbation theory in r²SCAN+rVV10 by our DFT code, on one shifted k-point, with the ions' part from the harmonic modes at Γ. One soft mode can dominate that part in a cell.", "known_error": "These weren't checked against measurements, and defect levels in a quenched cell's gap can inflate them. In 99 chalcogenide cells the electronic constant was a median 6% above that of a method in VASP, and the static one 9%. In this cell, the program warned that the k-points may be too few for this response.", "electronic_dielectric_constant": 8.33, "static_dielectric_constant": 11.5, "mean_born_charges_e": {"Ge": 2.43, "Se": -1.39, "Te": -0.11}}, "run_times": ["r²SCAN+rVV10 relaxation, perturbation theory with a field and Allen–Feldman sums in our DFT code (100 atoms): 1,236 s on 16 vCPUs (AMD EPYC)."]}